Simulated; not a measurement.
{"formula": "C10H7O5W", "space_group": "P-1", "property": "effective masses", "method": {"name": "r²SCAN+rVV10 without spin–orbit coupling or phonons, as the bare bands' conductivity masses, averaged over each edge's carriers at 300 K", "program": "The DFT code and BoltzTraP2 26.3.1"}, "notes": ["A carrier's mass is the harmonic mean over directions.", "The distance to the next band is the least at one k-point, among the states within 0.1 eV of the edge.", "Spin–orbit coupling on its heavy atoms can change the masses markedly.", "Values are capped at 50 mₑ. A heavier mass is only rough, and the interpolation's noise can make it far too light.", "Coordinates of k are in the reciprocal axes of the conventional cell.", "The remaining notes are on the crystal's structure and ground state.", "In a crystal of molecules, the gap in r²SCAN+rVV10 was typically 35 to 45% narrower than by G₀W₀ in our tests."], "values": {"electron_mass_mₑ": 4.9, "electron_masses_by_direction_mₑ": {"at 2° from [10−1]": 1.8, "at 22° from [1−11]": 27, "at 11° from [110]": "over 50"}, "electron_density_of_states_mass_mₑ": 8.7, "effective_density_of_conduction_states_at_300_K_per_cm3": 6.4e+20, "conduction_bottom_at": "zone-boundary point k = (0.5, 0.5, 0.5)", "distance_to_the_next_conduction_band_eV": 0.91, "hole_mass_mₑ": 4.0, "hole_masses_by_direction_mₑ": {"at 3° from [01−1]": 1.5, "at 5° from [011]": 17, "normal to the bc plane": "over 50"}, "hole_density_of_states_mass_mₑ": 6.9, "effective_density_of_valence_states_at_300_K_per_cm3": 4.5e+20, "valence_top_at": "zone-boundary point k = (0.5, 0, 0)", "distance_to_the_next_valence_band_eV": 0.02}, "structure": {"cell": {"a": 8.096, "b": 8.301, "c": 8.557, "alpha": 60.67, "beta": 71.16, "gamma": 78.7}, "sites": [["W", "2i", 0.0557, 0.086, 0.278], ["H", "2i", 0.1314, 0.7185, 0.2533], ["H", "2i", 0.1482, 0.037, 0.9314], ["H", "2i", 0.3178, 0.7565, 0.4403], ["H", "2i", 0.4027, 0.455, 0.3862], ["H", "2i", 0.3665, 0.3991, 0.2228], ["H", "2i", 0.4481, 0.0954, 0.2402], ["H", "2i", 0.431, 0.6674, 0.7152], ["C", "2i", 0.0332, 0.2822, 0.3523], ["C", "2i", 0.0732, 0.72, 0.8915], ["C", "2i", 0.1792, 0.0103, 0.6218], ["C", "2i", 0.198, 0.8406, 0.2088], ["C", "2i", 0.2041, 0.0075, 0.0418], ["C", "2i", 0.297, 0.8613, 0.3079], ["C", "2i", 0.3079, 0.1324, 0.0371], ["C", "2i", 0.3552, 0.315, 0.8764], ["C", "2i", 0.3647, 0.0406, 0.2033], ["C", "2i", 0.4623, 0.4372, 0.2614], ["O", "2i", 0.0266, 0.402, 0.3865], ["O", "2i", 0.1522, 0.6095, 0.9913], ["O", "2i", 0.2974, 0.3838, 0.7418], ["O", "2i", 0.3161, 0.0655, 0.5794], ["O", "2i", 0.474, 0.3907, 0.8955]], "relaxed_in": "r²SCAN+rVV10", "starting_structure": "a measured one from the Crystallography Open Database"}, "ground_state": {"method": "r²SCAN+rVV10", "program": "dft", "energy_above_hull_meV_per_atom": 356, "magnetic_order": "none"}, "notes_on_the_results": {"notes": ["Electrons, whose edge lies at the zone-boundary point k = (0.5, 0.5, 0.5): 1.78 mₑ at 2° from [10−1], 27.4 at 22° from [1−11] and 89 at 11° from [110], with a harmonic mean of 4.92. Their density-of-states mass, with all bands and valleys, is 8.69 mₑ. At the edge's own wavevector, the next band lies 1.06 eV higher. Among the states within 0.1 eV of the edge, that vertical distance falls to about 0.91 eV.", "Holes, whose edge lies at the zone-boundary point k = (0.5, 0, 0): 1.47 mₑ at 3° from [01−1], 16.9 at 5° from [011] and 150 normal to the bc plane, with a harmonic mean of 4.02. Their density-of-states mass, with all bands and valleys, is 6.89 mₑ. At the edge's own wavevector, the next band lies 0.14 eV lower. Among the states within 0.1 eV of the edge, that vertical distance falls to about 0.02 eV.", "The remaining notes are on the crystal's structure and ground state.", "Its volume ends 6% smaller than in the measured structure from which it began. The calculation leaves out thermal and zero-point expansion."], "on_the_method": {"known_error": "We have no test on crystals of molecules or on bands as narrow as its electrons' and holes', whose masses depend strongly on the functional, and whose real carriers often hop as small polarons."}}, "run_times": {"this_property": ["r²SCAN+rVV10 single point with band energies, 5 runs (46 atoms, 3×3×3 k-mesh): from 11 s (bands at 63 k-points) to 26 s (bands at 320 k-points) on 16 vCPUs (AMD EPYC), summing to 1.7 min.", "BoltzTraP2, band interpolation and Boltzmann transport (46 atoms, 3 bands, 530 irreducible k-points): 6 s on 4 vCPUs (AMD EPYC).", "Together these used 27 vCPU-minutes."]}}